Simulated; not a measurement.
{"film": "amorphous In–Zn oxide (In:Zn = 1:1)", "defect": "one added H", "method": "Plane-wave PAW DFT in VASP 6.6.1, with the potentials In_d, Ga_d_GW, Zn, O and H, at 450 eV, in a periodic amorphous cell of about 72 metal atoms, made self-consistent at the one k-point (¼, ¼, ¼). Each run begins with a rough one in PBEsol, which in a charged cell gives a BRMIX warning, as it starts from neutral atoms. Every run is a single point at a structure that r²SCAN relaxed in our DFT code, in a cell that a learned potential had quenched. A defect's structure is a minimum from a search about one site. It needn't be the lowest there, nor its charge the stable one. The cell has one defect for about 100 O, and a uniform background cancels any charge. Its O are matched to the perfect film's by the least movement, which also names any vacant site, and a distance from the defect is from the nearest of that site and its H. r²SCAN and LAK are meta-GGAs, and HSE06 is a screened hybrid. A shift is a core electron's binding energy, as XPS sees it, less its element's mean in the perfect cell. An initial-state shift has no hole, and is that of the depth of r²SCAN's 1s level, for the metals too. A shift with the hole comes from the cost in total energy of taking an electron from one atom's O 1s, In 3d, Ga 2p or Zn 2p shell and out of the cell, while the valence electrons relax, without spin, and the atoms and the other core electrons are held. That cost less the 1s level's depth is set against its mean over eight O, or two atoms of that metal, drawn at random from the perfect cell, and the difference is added to the initial-state shift. A defect's cell is aligned with the perfect one on the levels of the half of the atoms that lie furthest from the defect. The atoms described are any hydroxyl's O, the nearest metal to any H on metal and, where electrons are trapped, the nearby metal or pair of metals whose spheres gain most s electrons in r²SCAN. Beside an H, those must also match the metals that hold the electrons in our DFT code. If that leaves no O or no metal, the most changed one is added, which is that within 4 Å whose 1s level the defect moves most, up or down. In, Ga and Zn count as bonded to O within 2.65, 2.35 and 2.5 Å, and to H within 2.45, 2.2 and 2.25, and H to O within 1.3.", "film's_making": "The film is modelled by 7 cubic, periodic and stoichiometric cells of 162 atoms, with no surface and no hydrogen of their own. A learned potential cooled each from a melt, at 10 K/ps from 1,900 to 700 K, at no pressure. 5 more of this film's cells were dropped for beginning to crystallise. r²SCAN relaxed the cells to zero pressure, though a cube keeps a shear stress of about 1 GPa, and aged them: it put a vacancy (neutral, and +2) or a proton at each O, or a hydride beside each metal atom, relaxed, undid that and relaxed again, and kept any form that was over 0.04 eV lower with no O–O or metal–metal bond. A wider search can still find lower ones. A sputtered or ALD film isn't made so, and its structure may differ.", "known_errors": "An initial-state shift can have the wrong sign beside a defect: in our first 450 or so defects, r²SCAN's hole added 0.4 to 1.0 eV at a hydroxyl, and took 0.3 to 1.0 eV from a metal with trapped electrons, 0.2 ± 0.1 from a hydride's metal and 0.1 ± 0.2 from an O beside a vacancy. Beside a charged defect that was alone, with no free carriers, the shifts would be roughly 0.2 eV higher for each positive charge and lower for each negative one, which can be 100% of them, and that isn't added. The few drawn atoms leave the zero of the shifts with a hole unsure by about 0.04 eV, or 8% of a shift of 0.5 eV. In five defects' cells, a cutoff of 600 eV or four k-points moved r²SCAN's shifts by at most 0.01 eV, or 2% of their mean size. Between gases, such shifts were within about 5% of those of PySCF with all electrons, though each metal had only two or three gases. No larger cell was tried, and no second code has repeated a film.", "lab_check": "Against hydroxyls' measured O 1s shifts in eight crystalline hydroxides and oxyhydroxides, r²SCAN's were 14% (0.16 eV) off on average, mostly too small, which passes our bar of 25%. LAK's and HSE06's were 12% off. In amorphous InGaZnO₄, ZnGa₂O₄ and ZnAl₂O₄, seven separations of O 1s from a metal's line, less the same in that metal's own oxide, were 92% (0.23 eV) off in r²SCAN, which misses that bar, though the sources themselves scatter by 0.1 to 0.3 eV. The shifts of metal–metal bonds in GaSe and InSe had the right sign and were 33% too small, but are too few for a test. No shift at a vacancy or a hydride was checked.", "series": "XPS shifts: added H atoms in amorphous In–Zn oxide (In:Zn = 1:1)", "cell": {"name": "cell 6, site 82", "atoms_with_no_defect": "In36 Zn36 O90", "side_Å": 12.78, "film's_density_g/cm³": 6.32}, "charge": "−1", "hydrogen_is": "H on metal", "atoms_within_4_Å_of_the_defect_or_described_below,_by_their_numbers_in_this_cell,_xyz_in_Å": "H 162: 0.00 0.00 0.00; Zn 50: 0.48 -0.74 1.39; In 28: 1.10 1.49 -0.56; Zn 61: -1.67 -1.40 -0.12; O 90: -2.53 0.33 -0.33; O 124: 1.60 -0.04 -2.07; O 75: -1.25 -1.50 1.90; O 86: 1.59 -2.19 0.64; O 74: -0.56 -2.19 -1.68; O 82: 0.23 2.68 0.99; O 101: -0.44 2.25 -1.83; O 146: 1.17 0.36 2.80; O 158: 2.90 0.81 0.57; In 25: -2.07 0.93 -2.27; In 3: 3.02 -1.06 -0.52; Zn 54: 0.33 -1.11 -3.09; Zn 46: -2.73 -0.32 2.55; In 33: 0.14 2.23 3.08; In 35: 1.09 -3.51 -1.10; O 150: -1.87 1.46 3.19; In 1: -0.92 3.87 -0.31", "about_this_form": ["This form came from a search for H on metal, which usually isn't the lowest at this charge: in r²SCAN a hydroxyl beside a metal–metal bond is often lower."], "atoms": [{"line": "O 1s of atom 82", "is": "the most changed O within 4 Å", "neighbours_(and_how_many_O_each_metal_has)": "In at 2.10 Å (6 O), In at 2.14 Å (5 O), In at 2.15 Å (6 O)", "from_the_defect_Å": 2.86, "in_the_perfect_film": "In at 2.08 Å (5 O), In at 2.12 Å (6 O), In at 2.15 Å (6 O)", "moved_from_there_Å": 0.14, "initial-state_shift_in_r²SCAN_eV": -0.35, "of_which_the_change_from_the_perfect_film_eV": -0.36, "shift_with_the_hole_eV": {"r²SCAN": -0.4, "LAK": -0.34, "HSE06": -0.39}}, {"line": "Zn 2p of atom 50", "is": "the nearest metal to an H on metal", "neighbours": "O at 1.92, 1.96 and 1.97 Å; H at 1.64 Å; nearest metal Zn at 2.71 Å", "from_the_defect_Å": 1.64, "in_the_perfect_film": "O at 1.88, 1.90, 1.94 and 2.18 Å; nearest metal Zn at 2.66 Å", "moved_from_there_Å": 0.69, "initial-state_shift_in_r²SCAN_eV": 0.43, "of_which_the_change_from_the_perfect_film_eV": 0.08, "shift_with_the_hole_eV": {"r²SCAN": 0.09, "LAK": 0.0, "HSE06": 0.06}}], "other_atoms_within_4_Å": {"columns": "the atom (and its neighbours), its distance from the defect in Å, its initial-state shift in r²SCAN, and the change in that from the perfect film, in eV", "rows": ["In 28 (5 O and 1 H, was 5 O) 1.93 -0.04 -0.38", "Zn 61 (4 O and 1 H, was 4 O) 2.19 0.25 0.00", "O 90 (In2Zn) 2.57 -0.30 -0.11", "O 124 (In3Zn) 2.62 -0.03 -0.34", "O 75 (Zn4) 2.72 0.20 -0.20", "O 86 (In2Zn2) 2.78 0.25 -0.23", "O 74 (In2Zn2) 2.82 0.32 -0.13", "O 101 (In3Zn) 2.93 0.01 -0.14", "O 146 (InZn3) 3.05 0.21 -0.08", "O 158 (In3Zn) 3.06 0.23 -0.23", "In 25 (5 O) 3.21 0.18 0.04", "In 3 (6 O) 3.24 -0.28 0.00", "Zn 54 (4 O) 3.30 -0.01 -0.13", "Zn 46 (4 O) 3.75 0.42 -0.02", "In 33 (6 O) 3.80 -0.22 -0.05", "In 35 (6 O) 3.84 -0.09 -0.15", "O 150 (InZn3) 3.97 0.46 -0.04", "In 1 (6 O) 3.99 -0.31 -0.19"]}, "initial-state_shifts_in_r²SCAN_of_the_cell's_90_O": {"mean_change_from_the_perfect_film_of_the_10_within_4_Å_eV": -0.19, "greatest_eV": {"here": 0.46, "at_the_same_sites_in_the_perfect_film": 0.5}, "number_over_+0.8_eV": {"here": 0, "at_the_same_sites_in_the_perfect_film": 0}}, "rough_addition_to_the_shifts_beside_the_defect_if_it_were_alone,_with_no_background_or_free_carriers,_as_a_point_charge_in_the_film's_calculated_static_permittivity_eV": -0.18, "mean_seconds_for_one_hole_on_16_vCPUs,_with_the_last_two_starting_from_r²SCAN's_orbitals": {"the start in PBEsol": 198, "r²SCAN": 364, "LAK": 485, "HSE06": 2176}, "run_times": ["r²SCAN ground state, with core levels and field gradients, in VASP, 2 runs (162 to 163 atoms): 482 to 517 s each on 16 vCPUs (Intel Xeon).", "single points with a core hole in r²SCAN, then LAK, then HSE06, in VASP, 2 runs (163 atoms): 3,169 to 3,279 s each on 16 vCPUs (AMD EPYC, Intel Xeon).", "LAK ground state, with core levels and field gradients, in VASP (163 atoms): 966 s on 16 vCPUs (Intel Xeon).", "HSE06 ground state, with core levels and field gradients, in VASP (163 atoms): 3,202 s on 16 vCPUs (AMD EPYC)."]}